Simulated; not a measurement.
{"material": "amorphous La₀.₈Si₀.₂O₁.₆ on monolayer WS₂", "family": "amorphous insulators on monolayer channels", "design": {"channel": "WS2", "host": "La", "guest": "Si", "share": 0.2, "nitrogen": 0}, "what": "one periodic stack of amorphous La₀.₈Si₀.₂O₁.₆ and monolayer WS₂, with two interfaces", "formula": "La32W12H8O68S24Si8", "method": "A stack is periodic, with one perfect trigonal prismatic sheet of 12 formula units between the two faces of a film of the insulator. The film was melted and quenched alone by the learned potential PET-MAD, with every mass set to 25 u, and four hydrogens on each face, which extra anions balance (two H₂O in an oxide). Restraints kept it within 21 Å, the anions apart, and each hydrogen on an anion near its face. That potential, with D3's dispersion, laid the sheet on the film and set the stack's height. Then r²SCAN+rVV10 relaxed its atoms for up to about eight steps at Γ, and r²SCAN at one other k-point lined up the sheet and the film's middle by the potentials at their atoms. The insulator's edges are medians over 6 cells of the glass alone, which PET-MAD quenched and r²SCAN relaxed. They are from PBE0 with 1/ε∞ of exact exchange, in one snapshot of PET-MAD's zero-point and 300 K vibrations. The sheet is cut from the 2H crystal, as r²SCAN+rVV10 relaxes that. Its edges are the free sheet's in HSE06, each moved as spin–orbit coupling moves r²SCAN's. The code is our DFT code, but for the crystal, the spin–orbit shifts and the glass's ε∞, which are VASP's.", "check_against_measurements": {"summary": "This method failed its check, against 20 barriers for holes by photoemission on MoS₂ and WS₂ of one or more layers. A change of insulator was 1.31 eV off (root mean square), where 0.5 was allowed and predicting no change gives 1.28. The values were 1.0 eV off, and the worst, one each of TiO₂ and ZnO, 2.5 eV. Three changes of channel on silica were 0.95 eV off, against 0.57. Six conduction edges by internal photoemission were from 0.4 eV too low to 1.4 eV too high. These figures are from before hydrogen was tethered to the anions in the melt. The channel's gap, which the barrier for electrons subtracts, is unchecked, as are the density, the permittivity and the bonds.", "properties": {}}, "caveats": ["The barriers rest on the dipoles of the film's faces, which the potential and the assumed amount of hydrogen set, and the standard errors leave that out. The potential feels no long-range field, and nothing keeps a film unpolarised. So a stack's barriers are for the film's middle, between faces whose own can differ by 2 eV. An insulator that is grown on a sheet may meet it quite differently, and its screening of the sheet's gap isn't included.", "A stack has a gap if r²SCAN gives it over 0.3 eV at its one k-point. The others are averaged in, and the mean is unsound if they are the majority.", "By our own rule, a cell is partly crystallised if its cations' strongest Bragg peak is over half a perfect crystal's. Glassy ones have 0.15 to 0.4 of it, and some lie between.", "The hybrid's gaps of these glasses can miss those of real films by about 2 eV either way. Silica's is 9.9 eV against a measured 8.9 (Afanas'ev and Stesmans, 2000).", "The quick quench leaves defects in some films, such as molecules of water, or silicon with under four anions."], "this_stack": {"electron_barrier_ev": 3.259, "hole_barrier_ev": 0.482, "r2scan_gap_at_one_k_point_ev": 1.632}, "mean_of_all_stacks": {"electron_barrier_ev": 3.402, "hole_barrier_ev": 0.341, "percent_with_a_gap": 100.0}, "partly_crystallised": false, "strongest_bragg_peak_of_the_cations": 0.482, "closest_pair_across_without_hydrogen": {"atoms": "S–O", "angstrom": 2.79}, "hydrogens_on_no_anion": 0, "oxygens_with_two_or_more_hydrogens": 1, "silicons_with_under_four_anions": 0, "quench_ps": 15.3, "structure_from_learned_potential": {"lattice_angstrom": [[10.97, 0.0, 0.0], [-5.485, 9.5, 0.0], [0.0, 0.0, 24.29]], "sites_fractional": [["W", 0.179, 0.6695, 0.0562], ["S", 0.8435, 0.333, 0.9957], ["S", 0.8483, 0.3375, 0.1208], ["W", 0.3484, 0.002, 0.0562], ["S", 0.011, 0.6682, 0.992], ["S", 0.0135, 0.6713, 0.121], ["W", 0.1795, 0.171, 0.0547], ["S", 0.8462, 0.8379, 0.9924], ["S", 0.8457, 0.8357, 0.1203], ["W", 0.3446, 0.5019, 0.0546], ["S", 0.0109, 0.1696, 0.9917], ["S", 0.0151, 0.1699, 0.1211], ["W", 0.512, 0.8357, 0.0566], ["S", 0.1767, 0.5021, 0.991], ["S", 0.1812, 0.5043, 0.1205], ["W", 0.5124, 0.3359, 0.0568], ["S", 0.1802, 0.0021, 0.9914], ["S", 0.1816, 0.0051, 0.1176], ["W", 0.6801, 0.6687, 0.056], ["S", 0.3476, 0.336, 0.9903], ["S", 0.3436, 0.3363, 0.1189], ["W", 0.8466, 0.0035, 0.057], ["S", 0.5146, 0.671, 0.9913], ["S", 0.5116, 0.6663, 0.1192], ["W", 0.6777, 0.1674, 0.0589], ["S", 0.3468, 0.8356, 0.9918], ["S", 0.3455, 0.835, 0.121], ["W", 0.8458, 0.5039, 0.0576], ["S", 0.5156, 0.1698, 0.9931], ["S", 0.5109, 0.1699, 0.1221], ["W", 0.0122, 0.8352, 0.0557], ["S", 0.6796, 0.5009, 0.9928], ["S", 0.6783, 0.5028, 0.1213], ["W", 0.0145, 0.3363, 0.057], ["S", 0.6795, 0.0035, 0.9932], ["S", 0.6788, 0.0002, 0.1222], ["La", 0.0928, 0.4625, 0.5563], ["La", 0.3184, 0.3866, 0.421], ["Si", 0.5606, 0.0097, 0.3425], ["La", 0.2794, 0.0472, 0.3956], ["O", 0.6737, 0.7727, 0.3386], ["La", 0.1906, 0.2261, 0.2802], ["O", 0.906, 0.1713, 0.6944], ["O", 0.4389, 0.1894, 0.8636], ["O", 0.4282, 0.3386, 0.2299], ["La", 0.0292, 0.8024, 0.7842], ["O", 0.8622, 0.8477, 0.8172], ["O", 0.3541, 0.5334, 0.8447], ["O", 0.0821, 0.6966, 0.6988], ["O", 0.9984, 0.231, 0.5866], ["Si", 0.0114, 0.4521, 0.4176], ["O", 0.6513, 0.9478, 0.5549], ["O", 0.1905, 0.0072, 0.4869], ["O", 0.9504, 0.8654, 0.5633], ["La", 0.535, 0.2452, 0.278], ["Si", 0.1303, 0.9127, 0.2752], ["O", 0.6538, 0.2515, 0.6567], ["O", 0.1925, 0.7041, 0.5411], ["O", 0.65, 0.6644, 0.614], ["O", 0.0498, 0.958, 0.2273], ["O", 0.168, 0.7942, 0.4077], ["O", 0.8671, 0.2726, 0.7908], ["O", 0.4251, 0.2575, 0.4523], ["O", 0.5833, 0.8085, 0.4397], ["O", 0.2991, 0.4752, 0.6179], ["O", 0.1921, 0.121, 0.6117], ["O", 0.6157, 0.0572, 0.2791], ["O", 0.3468, 0.7462, 0.7014], ["La", 0.1033, 0.446, 0.8326], ["O", 0.6956, 0.9934, 0.8434], ["O", 0.8982, 0.2853, 0.4178], ["O", 0.9346, 0.5332, 0.4421], ["Si", 0.6877, 0.4908, 0.7625], ["O", 0.1821, 0.6875, 0.7945], ["O", 0.8505, 0.5663, 0.7818], ["Si", 0.1896, 0.656, 0.7295], ["O", 0.4013, 0.3325, 0.3369], ["O", 0.8877, 0.779, 0.4211], ["Si", 0.5708, 0.6997, 0.392], ["La", 0.3626, 0.3381, 0.8163], ["O", 0.406, 0.614, 0.3685], ["O", 0.8901, 0.4059, 0.8801], ["Si", 0.3752, 0.4582, 0.5611], ["O", 0.4372, 0.6111, 0.5303], ["O", 0.1135, 0.7588, 0.2704], ["O", 0.8582, 0.0127, 0.4767], ["La", 0.331, 0.747, 0.4461], ["La", 0.9014, 0.9837, 0.387], ["O", 0.9261, 0.1143, 0.2884], ["O", 0.4883, 0.747, 0.2427], ["Si", 0.5043, 0.881, 0.7227], ["La", 0.0204, 0.7559, 0.4911], ["La", 0.8763, 0.3951, 0.7115], ["O", 0.5829, 0.5716, 0.4203], ["O", 0.4377, 0.9549, 0.4966], ["O", 0.5294, 0.1286, 0.3699], ["O", 0.6161, 0.3211, 0.774], ["O", 0.4715, 0.388, 0.5762], ["La", 0.5009, 0.5355, 0.2784], ["O", 0.5741, 0.7964, 0.7514], ["La", 0.2622, 0.6628, 0.2964], ["O", 0.2492, 0.3471, 0.5205], ["La", 0.4193, 0.8307, 0.5866], ["O", 0.1406, 0.1712, 0.3852], ["O", 0.7549, 0.6944, 0.2503], ["La", 0.0999, 0.8877, 0.6362], ["La", 0.4519, 0.1587, 0.6994], ["La", 0.1453, 0.2523, 0.6727], ["O", 0.7381, 0.4251, 0.3463], ["La", 0.6817, 0.0765, 0.4714], ["La", 0.7166, 0.4686, 0.5959], ["O", 0.0506, 0.5025, 0.3525], ["O", 0.5808, 0.9376, 0.6642], ["O", 0.1521, 0.4898, 0.4521], ["O", 0.2872, 0.0455, 0.2833], ["O", 0.9176, 0.4373, 0.6136], ["O", 0.12, 0.2481, 0.8071], ["O", 0.3671, 0.3263, 0.7182], ["O", 0.0744, 0.9738, 0.7202], ["La", 0.52, 0.5886, 0.686], ["La", 0.7497, 0.914, 0.2523], ["O", 0.6551, 0.2583, 0.5228], ["La", 0.8502, 0.2731, 0.3184], ["O", 0.4206, 0.8605, 0.3506], ["O", 0.7794, 0.3622, 0.2437], ["O", 0.1317, 0.487, 0.7251], ["La", 0.7027, 0.7607, 0.5234], ["La", 0.6682, 0.4114, 0.4408], ["O", 0.6931, 0.5114, 0.6958], ["O", 0.2493, 0.4553, 0.2726], ["La", 0.8905, 0.0639, 0.7818], ["O", 0.3512, 0.9865, 0.6212], ["La", 0.0594, 0.102, 0.5285], ["O", 0.7693, 0.5826, 0.515], ["O", 0.5903, 0.5509, 0.787], ["O", 0.0407, 0.9132, 0.3281], ["La", 0.6698, 0.1885, 0.8447], ["O", 0.7064, 0.0383, 0.372], ["La", 0.4006, 0.1444, 0.5382], ["La", 0.7677, 0.1362, 0.6169], ["O", 0.4895, 0.9997, 0.7561], ["La", 0.5892, 0.7424, 0.8432], ["La", 0.9264, 0.6602, 0.3502], ["O", 0.7542, 0.6666, 0.889], ["H", 0.8002, 0.3514, 0.206], ["H", 0.7932, 0.6724, 0.2186], ["H", 0.4646, 0.736, 0.2039], ["H", 0.0843, 0.964, 0.1899], ["H", 0.393, 0.1454, 0.8976], ["H", 0.7524, 0.5816, 0.8774], ["H", 0.8156, 0.7447, 0.8592], ["H", 0.895, 0.4489, 0.9152]]}, "structure_after_r2scan": {"lattice_angstrom": [[10.97, 0.0, 0.0], [-5.485, 9.5, 0.0], [0.0, 0.0, 24.29]], "sites_fractional": [["W", 0.2091, 0.6341, 0.0509], ["S", 0.8755, 0.2982, 0.9886], ["S", 0.8769, 0.3012, 0.1172], ["W", 0.3784, 0.9682, 0.05], ["S", 0.0415, 0.6329, 0.9864], ["S", 0.043, 0.6348, 0.1158], ["W", 0.2105, 0.1357, 0.0497], ["S", 0.8767, 0.8038, 0.9873], ["S", 0.8784, 0.8005, 0.116], ["W", 0.3756, 0.4671, 0.0504], ["S", 0.041, 0.1342, 0.9866], ["S", 0.0461, 0.1361, 0.1161], ["W", 0.5428, 0.8003, 0.052], ["S", 0.2072, 0.4665, 0.9862], ["S", 0.2108, 0.4689, 0.116], ["W", 0.5422, 0.3013, 0.0507], ["S", 0.2103, 0.9676, 0.9853], ["S", 0.2124, 0.9683, 0.1131], ["W", 0.7103, 0.6353, 0.0514], ["S", 0.3768, 0.3024, 0.9851], ["S", 0.3752, 0.3006, 0.1146], ["W", 0.8772, 0.9681, 0.0526], ["S", 0.5438, 0.6355, 0.9866], ["S", 0.5414, 0.6319, 0.116], ["W", 0.7099, 0.1338, 0.053], ["S", 0.3776, 0.8001, 0.9861], ["S", 0.375, 0.8013, 0.1154], ["W", 0.8756, 0.4667, 0.0518], ["S", 0.5468, 0.1357, 0.9863], ["S", 0.5412, 0.1348, 0.116], ["W", 0.0429, 0.8008, 0.0505], ["S", 0.7099, 0.4684, 0.9871], ["S", 0.7079, 0.4676, 0.1159], ["W", 0.043, 0.301, 0.0521], ["S", 0.7105, 0.9676, 0.9881], ["S", 0.7094, 0.9663, 0.1178], ["La", 0.0596, 0.4585, 0.549], ["La", 0.3181, 0.3955, 0.4238], ["Si", 0.5612, 0.0287, 0.34], ["La", 0.2965, 0.0439, 0.4051], ["O", 0.6773, 0.761, 0.3412], ["La", 0.1839, 0.2427, 0.2856], ["O", 0.8874, 0.1873, 0.695], ["O", 0.4058, 0.1771, 0.8607], ["O", 0.4099, 0.3459, 0.23], ["La", 0.0125, 0.809, 0.7916], ["O", 0.8463, 0.8569, 0.827], ["O", 0.3398, 0.5372, 0.8495], ["O", 0.0791, 0.7166, 0.7056], ["O", 0.9829, 0.2396, 0.5887], ["Si", 0.0026, 0.4541, 0.416], ["O", 0.6053, 0.9436, 0.5534], ["O", 0.1841, 0.0131, 0.4935], ["O", 0.9417, 0.8691, 0.5684], ["La", 0.529, 0.2744, 0.2858], ["Si", 0.1197, 0.9313, 0.2776], ["O", 0.6308, 0.2571, 0.6533], ["O", 0.1936, 0.7043, 0.5388], ["O", 0.6289, 0.676, 0.6151], ["O", 0.088, 0.9961, 0.2202], ["O", 0.1577, 0.7879, 0.4087], ["O", 0.852, 0.2752, 0.7944], ["O", 0.4245, 0.2658, 0.4565], ["O", 0.5918, 0.8271, 0.4382], ["O", 0.296, 0.5019, 0.6189], ["O", 0.1848, 0.1333, 0.621], ["O", 0.5974, 0.0827, 0.2764], ["O", 0.3401, 0.753, 0.7098], ["La", 0.0844, 0.451, 0.8356], ["O", 0.6761, 0.997, 0.8482], ["O", 0.8902, 0.2859, 0.4119], ["O", 0.9305, 0.5248, 0.453], ["Si", 0.6766, 0.499, 0.7639], ["O", 0.1704, 0.6968, 0.8021], ["O", 0.835, 0.5707, 0.7879], ["Si", 0.1793, 0.6684, 0.7369], ["O", 0.4094, 0.3671, 0.3383], ["O", 0.8968, 0.8041, 0.4262], ["Si", 0.5723, 0.7062, 0.3944], ["La", 0.3474, 0.3457, 0.8165], ["O", 0.4079, 0.6316, 0.3717], ["O", 0.8641, 0.4049, 0.8855], ["Si", 0.3636, 0.4717, 0.562], ["O", 0.4275, 0.6199, 0.5269], ["O", 0.1073, 0.7787, 0.2746], ["O", 0.8511, 0.0295, 0.4846], ["La", 0.3339, 0.7504, 0.4524], ["La", 0.9074, 0.0066, 0.394], ["O", 0.9314, 0.1521, 0.2805], ["O", 0.4822, 0.7762, 0.2488], ["Si", 0.4995, 0.8933, 0.727], ["La", 0.0176, 0.7629, 0.4959], ["La", 0.862, 0.3956, 0.7122], ["O", 0.5803, 0.5836, 0.4291], ["O", 0.4226, 0.9843, 0.4766], ["O", 0.5621, 0.1579, 0.3752], ["O", 0.6009, 0.3281, 0.7727], ["O", 0.4582, 0.3978, 0.5758], ["La", 0.4866, 0.5577, 0.2734], ["O", 0.5752, 0.8141, 0.7558], ["La", 0.2517, 0.6812, 0.3069], ["O", 0.2314, 0.3584, 0.5239], ["La", 0.396, 0.8061, 0.5979], ["O", 0.1417, 0.179, 0.3864], ["O", 0.7233, 0.7168, 0.229], ["La", 0.0844, 0.8984, 0.6436], ["La", 0.4327, 0.1668, 0.6985], ["La", 0.1319, 0.2752, 0.6744], ["O", 0.7321, 0.4515, 0.3471], ["La", 0.6689, 0.0849, 0.467], ["La", 0.7049, 0.4831, 0.5989], ["O", 0.0286, 0.514, 0.352], ["O", 0.5712, 0.9417, 0.6671], ["O", 0.1496, 0.4903, 0.445], ["O", 0.2697, 0.0581, 0.2999], ["O", 0.9082, 0.4556, 0.6154], ["O", 0.1059, 0.2583, 0.8073], ["O", 0.3551, 0.3416, 0.7186], ["O", 0.047, 0.9756, 0.7289], ["La", 0.5088, 0.6003, 0.6898], ["La", 0.7491, 0.9297, 0.2656], ["O", 0.6564, 0.2565, 0.5252], ["La", 0.8428, 0.2919, 0.3128], ["O", 0.415, 0.8901, 0.3548], ["O", 0.7645, 0.384, 0.2396], ["O", 0.1173, 0.4985, 0.731], ["La", 0.6934, 0.7711, 0.5241], ["La", 0.6652, 0.4204, 0.4441], ["O", 0.6896, 0.5288, 0.6977], ["O", 0.242, 0.4777, 0.276], ["La", 0.876, 0.0697, 0.7825], ["O", 0.3333, 0.9799, 0.623], ["La", 0.0555, 0.109, 0.535], ["O", 0.765, 0.5934, 0.5172], ["O", 0.5782, 0.5583, 0.7888], ["O", 0.9882, 0.9162, 0.3145], ["La", 0.6449, 0.1861, 0.8423], ["O", 0.7066, 0.0307, 0.3574], ["La", 0.401, 0.1471, 0.5423], ["La", 0.7433, 0.1383, 0.6135], ["O", 0.4864, 0.0156, 0.7583], ["La", 0.5823, 0.7495, 0.8464], ["La", 0.919, 0.679, 0.3535], ["O", 0.746, 0.6517, 0.8895], ["H", 0.7715, 0.3556, 0.2027], ["H", 0.7909, 0.6902, 0.2172], ["H", 0.4617, 0.8006, 0.213], ["H", 0.1499, 0.0094, 0.1896], ["H", 0.3495, 0.1154, 0.8901], ["H", 0.7453, 0.5811, 0.8651], ["H", 0.8037, 0.745, 0.8659], ["H", 0.8562, 0.4738, 0.9074]]}, "definitions": "The barrier for holes is the channel's valence edge less the insulator's, and that for electrons is the insulator's conduction edge less the channel's. By our own rule, the glass's valence edge passes over one filled level for every 20 anions, which in oxides usually puts it 0.2 to 0.7 eV under the highest, and with nitrogen can put it further. Its conduction edge passes over up to as many empty levels that are spread over fewer than ten atoms.", "run_times": ["r²SCAN and HSE06 on the channel in our DFT code, 2 runs (3 to 12 atoms): 22 to 28 s each on 16 vCPUs (AMD EPYC, Intel Xeon).", "melt, quench and vibrations of the glass with PET-MAD, 6 runs (91 atoms): 763 to 1,144 s each on 4 vCPUs (Intel Xeon).", "r²SCAN relaxation of the glass in our DFT code, 6 runs (91 atoms): 180 to 575 s each on 16 vCPUs (AMD EPYC, Intel Xeon).", "levels of the glass in our DFT code, once with HSE06 and twice with dielectric-dependent PBE0, 6 runs (91 atoms): 192 to 446 s each on 16 vCPUs (AMD EPYC, Intel Xeon).", "melt and quench of the film with PET-MAD, 16 runs (116 atoms): 871 to 2,004 s each on 4 vCPUs (AMD EPYC, Intel Xeon).", "relaxation of the sheet on the film with PET-MAD and D3, 16 runs (152 atoms): 375 to 626 s each on 4 vCPUs (AMD EPYC).", "r²SCAN+rVV10 relaxation of the stack in our DFT code, 16 runs (152 atoms): 110 to 312 s each on 16 vCPUs (AMD EPYC, Intel Xeon)."]}